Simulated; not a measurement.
{"formula": "SrB4O7", "space_group": "Pmn2_1", "property": "effective masses", "method": {"name": "r²SCAN without spin–orbit coupling or phonons, as the bare bands' conductivity masses, averaged over each edge's carriers at 300 K", "program": "The DFT code and BoltzTraP2 26.3.1"}, "notes": ["A carrier's mass is the harmonic mean over directions.", "The distance to the next band is the least at one k-point, among the states within 0.1 eV of the edge.", "Coordinates of k are in the reciprocal axes of the conventional cell.", "The remaining notes are on the crystal's structure and ground state.", "The gap in r²SCAN is typically 20 to 30% too narrow, by our tests."], "caution": "Some of these results are doubtful; see the notes after them.", "values": {"electron_mass_mₑ": 1.5, "electron_masses_by_direction_mₑ": {"along a": 1.2, "along c": 1.4, "along b": 2.1}, "electron_density_of_states_mass_mₑ": 1.4, "effective_density_of_conduction_states_at_300_K_per_cm3": 4.1e+19, "conduction_bottom_at": "Γ", "distance_to_the_next_conduction_band_eV": 0.27, "hole_mass_mₑ": 5.2, "hole_masses_by_direction_mₑ": {"along c": 2.5, "along a": 11, "along b": 12}, "hole_density_of_states_mass_mₑ": 10, "effective_density_of_valence_states_at_300_K_per_cm3": 8.4e+20, "valence_top_at": "near k = (0.06, 0.5, 0.42)", "distance_to_the_next_valence_band_eV": 0.0}, "structure": {"cell": {"a": 10.719, "b": 4.429, "c": 4.238}, "sites": [["Sr", "2a", 0, 0.2115, 0], ["B", "4b", 0.1217, 0.674, 0.4704], ["B", "4b", 0.249, 0.8218, 0.9952], ["O", "2a", 0, 0.7723, 0.5761], ["O", "4b", 0.1355, 0.7264, 0.1342], ["O", "4b", 0.1414, 0.357, 0.5418], ["O", "4b", 0.2223, 0.868, 0.6381]], "relaxed_in": "r²SCAN", "starting_structure": "a measured one from the Crystallography Open Database"}, "ground_state": {"method": "r²SCAN", "program": "dft", "energy_above_hull_meV_per_atom": 0, "magnetic_order": "none"}, "notes_on_the_results": {"on_the_method": {"known_error": "We have no test on bands as narrow as its holes', whose masses depend strongly on the functional, and whose real carriers often hop as small polarons, while in our tests the electrons' masses of 12 semiconductors were 8% off HSE06's."}}, "run_times": {"this_property": ["r²SCAN single point with band energies, 5 runs (24 atoms, 60 k-points): from 8 s (bands at 56 k-points) to 47 s (bands at 320 k-points) on 16 vCPUs, summing to 2.3 min.", "r²SCAN single point with band energies, 2 runs (24 atoms, 60 k-points): 9 s (bands at 1 k-point) and 17 s (bands at 31 k-points) on 4 vCPUs (AMD EPYC).", "BoltzTraP2, band interpolation and Boltzmann transport (24 atoms, 7 bands, 586 irreducible k-points): 22 s on 4 vCPUs (Intel Xeon).", "Together these used 41 vCPU-minutes."]}}